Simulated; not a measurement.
{"formula": "CuCr2O6", "space_group": "P-1", "property": "relaxed structure and formation energy", "method": {"name": "r²SCAN", "program": "dft", "known_error": "On oxides and halides in our tests, it missed measured formation enthalpies by 0.07 eV per atom and volumes by 1% on average. Its competing phases and elements may have used any of our builds. Put on one zero, their energies agreed within 0.13 meV per atom in nine of ten, but about one magnetic run in fifty ended in another state."}, "notes": ["A learned potential took the relaxation's first steps, and DFT finished it. No distortion of lower symmetry was looked for, except any that an order of spins or orbitals brings, so the crystal may be unstable against one.", "The hull is built from a list of measured and predicted phases of these elements, in the same method. Most of those were relaxed by a learned potential and then loosely by DFT, which in a few left the potential's cell as it was.", "In our tests the cohesive energies of 22 transition metals missed by 0.4 eV per atom on average, and a compound carries its elements' errors in proportion.", "A label such as O1 counts that element's sites, in the structure's order.", "The formation energy is relative to fcc Cu, antiferromagnetic bcc Cr and O₂ molecules.", "Our list of phases has no other structure of this formula, so none was compared.", "r²SCAN binds monovalent Cu in oxides too weakly against divalent Cu and the metal, by about 0.1 eV for each Cu atom in our test against measurement. So it makes Cu₂O unstable against CuO and Cu, though the real one is stable.", "r²SCAN can choose the wrong magnetic order, or give one to a crystal that really has none."], "caution": "Some of these results are doubtful; see the notes after them.", "structure": {"cell": {"a": 3.644, "b": 4.985, "c": 6.405, "alpha": 78.31, "beta": 86.55, "gamma": 73.79}, "sites": [["Cu", "1a", 0, 0, 0], ["Cr", "2i", 0.2134, 0.5282, 0.6789], ["O", "2i", 0.096, 0.8351, 0.7468], ["O", "2i", 0.2567, 0.5138, 0.3863], ["O", "2i", 0.3122, 0.2524, 0.8834]], "relaxed_in": "r²SCAN", "before_relaxation": {"source": "a guess, made by putting other elements into another crystal's structure, and relaxing or resizing it with learned potentials", "space_group": "P-1", "cell": {"a": 3.686, "b": 5.056, "c": 6.375, "alpha": 79.54, "beta": 85.24, "gamma": 73.4}, "sites": [["Cu", "1a", 0, 0, 0], ["Cr", "2i", 0.2089, 0.5246, 0.6785], ["O", "2i", 0.0852, 0.8321, 0.7512], ["O", "2i", 0.2642, 0.5028, 0.3873], ["O", "2i", 0.3073, 0.2467, 0.8718]]}}, "values": {"formation_energy_eV_per_atom": -1.622, "energy_above_hull_meV_per_atom": 72, "cohesive_energy_eV_per_atom": 4.72, "band_gap_eV": 0.1, "gap_is_direct": false, "least_direct_gap_eV": 0.44, "density_g_per_cm3": 4.0, "volume_Å3_per_atom": 12.16, "magnetic_order": "ferrimagnetic", "kind_of_order_is_decided_in_this_method": false, "net_moment_μB_per_formula_unit": 1.0, "dimensions_of_bonding": 3, "is_polar": false, "nearest_neighbours_Å": {"Cr–O": 1.61, "Cu–O": 1.93}, "neighbours": {"Cu": "6 O (2 at 1.93, 2 at 1.94 and 2 at 2.55 Å)", "Cr": "5 O at 1.61 to 1.91 Å", "O1": "1 Cr at 1.61 Å and 1 Cu at 1.93 Å (Cr–O–Cu 140°)", "O2": "3 Cr (1 at 1.86, 1 at 1.89 and 1 at 1.91 Å)", "O3": "1 Cr at 1.67 Å and 2 Cu at 1.94 and 2.55 Å"}, "shortest_distances_of_other_pairs_Å": {"Cr–Cr": 2.95, "Cu–Cr": 3.24, "Cu–Cu": 3.64}, "lowest_mixture_of_other_formulas": [{"formula": "CuCrO4", "space_group": "C2/c", "share_of_atoms": 0.667, "formation_energy_eV_per_atom": -1.447, "structure_is_from": "our own calculations"}, {"formula": "CrO2", "space_group": "P4_2/mnm", "share_of_atoms": 0.333, "formation_energy_eV_per_atom": -2.185, "structure_is_from": "the Materials Project"}], "energy_above_that_mixture_meV_per_atom": 72}, "notes_on_the_results": {"notes": ["Through its 6 O, Cu shares edges with 2 Cu, and corners with 6 Cr. Through its 5 O, Cr shares edges with 2 Cr, and corners with 3 Cu and 2 Cr (Cr–O–Cr 150°).", "The relaxed crystal is itself among the listed phases, one built by analogy with a form of CuV₂O₆.", "The magnetic order is undecided, since the lowest states are too close to rank with confidence.", "The gap depends on the order: in r²SCAN and on the same k-points, another state, with opposed spins and no net moment, has a gap that is 0.20 eV wider.", "The band gap is indirect, from the zone-boundary point k = (0, 0.5, 0) to a point near k = (−0.36, 0.22, 0.14). Both edges of the gap belong to the majority spin. The least direct gap within one spin lies at a point near k = (0.19, −0.16, 0.41). Here k is in the reciprocal axes of the conventional cell.", "Without a U, the gap in r²SCAN of a compound with moments on an open d shell can be several times too narrow."]}, "run_times": {"relaxation_and_ground_state": ["The learned potential PET-OMat, first guess at the structure, which DFT may not use (9 atoms): 10 s on 4 vCPUs (AMD EPYC).", "r²SCAN single point, 2 runs (9 atoms): 19 s (90 k-points, spin-polarised) and 19 s (270 k-points, light settings) on 4 vCPUs (Intel Xeon).", "r²SCAN single point, 32 runs (spin-polarised): from 6 s (9 atoms, 270 k-points, light settings) to 35 s (9 atoms, 900 k-points) on 16 vCPUs, summing to 8.8 min.", "r²SCAN relaxation, 5 runs: from 22 s to 42 s (both of those: 18 atoms, 96 k-points, spin-polarised, 7 steps) on 16 vCPUs (Intel Xeon), summing to 2.7 min.", "r²SCAN single point with band energies, 3 runs (9 atoms, 480 k-points, spin-polarised): from 18 s (bands at 15 k-points) to 41 s (bands at 590 k-points) on 16 vCPUs (Intel Xeon), summing to 78 s.", "Together these used 3.5 vCPU-hours."]}}